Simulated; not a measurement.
{"formula": "Tl2TiW3O12", "space_group": "C2", "property": "refractive index and optical absorption", "method": {"name": "r²SCAN by independent particles, moved to HSE06's gap, without excitons, local fields, phonons or spin–orbit coupling", "program": "dft", "known_error": "In our tests on 54 crystals with direct gaps over 1.2 eV, it missed the refractive index measured below the gap by 3% on average, while Abbe numbers were about a quarter too high, and absorption near the edge was often only half the measured."}, "notes": ["If p, d or f levels of Tl and W form a band edge, spin–orbit coupling mixes them, which can brighten a weak or forbidden transition, though not one that parity forbids, and can shrink the spread between polarisations.", "The onsets share the error of HSE06's gap. In our tests on 35 oxides of early transition metals to which it gave over 4 eV, HSE06's gap was always wider than the measured one, mostly an edge of absorption, by 1.0 eV on average.", "Coordinates of k are in the reciprocal axes of the conventional cell.", "The remaining notes are on the crystal's structure and ground state.", "In a wide-gap oxide of Ti, V, Nb, Ta, Mo or W, the gap in r²SCAN is typically 0 to 15% below the measured edge of absorption, by our tests."], "caution": "Some of these results are doubtful; see the notes after them.", "values": {"refractive_index_at_long_wavelengths": 2.22, "electronic_permittivity": 4.95, "refractive_index_at_589_nm": 2.31, "refractive_index_at_589_nm_by_polarisation": {"along b": 2.25, "at 61° from c": 2.3, "at 27° from a": 2.39}, "birefringence_at_long_wavelengths": 0.119, "birefringence_at_589_nm": 0.142, "abbe_number": 18, "onset_of_direct_absorption_at_1_per_μm_eV": 4.3, "onset_above_band_gap_eV": 0.07, "onset_of_direct_absorption_at_10_per_μm_eV": 4.52, "direct_absorption_at_589_nm_per_μm": 0, "efficiency_of_an_ideal_solar_cell_0.5_μm_thick_by_direct_absorption_percent": 0.0}, "structure": {"cell": {"a": 12.247, "b": 7.465, "c": 7.182, "beta": 123.75}, "sites": [["Tl", "4c", 0.1342, 0, 0.3674], ["Ti", "2a", 0, 0.6143, 0], ["W", "2b", 0, 0.5747, 0.5], ["W", "4c", 0.2489, 0.3259, 0.0173], ["O", "4c", 0.0597, 0.6215, 0.3148], ["O", "4c", 0.1266, 0.4339, 0.055], ["O", "4c", 0.1272, 0.4196, 0.6877], ["O", "4c", 0.1278, 0.8021, 0.0597], ["O", "4c", 0.1301, 0.7874, 0.6862], ["O", "4c", 0.1824, 0.1059, 0.9407]], "relaxed_in": "r²SCAN", "starting_structure": "a guess, made by putting other elements into another crystal's structure, and relaxing or resizing it with learned potentials"}, "ground_state": {"method": "r²SCAN", "program": "dft", "energy_above_hull_meV_per_atom": 0, "magnetic_order": "none"}, "notes_on_the_results": {"notes": ["Every transition is moved up by 0.91 eV, which makes the least direct gap 4.27 eV, as in HSE06. The band gap in HSE06 is 4.23 eV, and without phonons nothing is absorbed between the two.", "The transition across r²SCAN's least direct gap, at the zone-boundary point k = (1, 0, 0), is weak: its Kane energy 2|p|²/m is 0.03 eV, as a mean over polarisations. The first transition at that point whose mean Kane energy is 1 eV or more lies 0.52 eV higher.", "Some polarisation reaches 1 per μm at 4.27 eV, and at 4.40 eV all of them do, a spread of 0.13 eV. The first polarisation lies along b and the last at 61° from a, 90° apart.", "Up to 11 eV, the mean ε₂, smoothed by 0.1 eV, has a peak of 9.1 at 5.0 eV.", "Spin–orbit coupling, which is left out, narrows the least direct gap by 0.11 eV, and may move the onsets by as much."]}, "run_times": {"this_property": ["HSE06 single point with band energies (18 atoms, 3×3×3 k-mesh, bands at 7 k-points): 25 s on 16 vCPUs (Intel Xeon).", "r²SCAN single point with independent-particle optics (18 atoms, 4×4×4 k-mesh, 154 bands, k·p interpolation between the k-points): 3.6 min on 4 vCPUs (Intel Xeon).", "r²SCAN single point with independent-particle optics (18 atoms, 4×4×4 k-mesh, 1 k-point for the optics, 50 empty bands): 96 s on 4 vCPUs (Intel Xeon).", "Together these used 27 vCPU-minutes."]}}